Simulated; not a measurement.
{"formula": "RbK(N3)2", "space_group": "I422", "property": "relaxed structure and formation energy", "method": {"name": "r²SCAN", "program": "dft", "known_error": "On compounds other than oxides and halides in our tests, it missed measured formation enthalpies by 0.06 eV per atom and volumes by 1.6% on average. Its competing phases and elements may have used any of our builds. Put on one zero, their energies agreed within 0.13 meV per atom in nine of ten, but about one magnetic run in fifty ended in another state."}, "notes": ["A learned potential took the relaxation's first steps, and DFT finished it. No distortion of lower symmetry was looked for, except any that an order of spins or orbitals brings, so the crystal may be unstable against one.", "The hull is built from a list of measured and predicted phases of these elements, in the same method. Most of those were relaxed by a learned potential and then loosely by DFT, which in a few left the potential's cell as it was.", "A label such as N1 counts that element's sites, in the structure's order.", "The formation energy is relative to bcc Rb, bcc K and N₂ molecules.", "Our list of phases has no other structure of this formula, so none was compared.", "r²SCAN makes azides too stable beside N₂. In our tests without dispersion, 11 metal azides all came out below their measured formation enthalpies (Gray and Waddington, 1956, Proc. R. Soc. Lond. A 235, 106), by 0.5 to 1.1 eV for each N₃ group. So an azide can seem stable though the real one would release energy by giving off N₂.", "The gap in r²SCAN is typically 20 to 30% too narrow, by our tests."], "structure": {"cell": {"a": 6.218, "c": 7.269}, "sites": [["Rb", "2a", 0, 0, 0], ["K", "2b", 0, 0, 0.5], ["N", "4d", 0, 0.5, 0.25], ["N", "8j", 0.3662, 0.8662, 0.25]], "relaxed_in": "r²SCAN", "before_relaxation": {"source": "a calculated one from the Open Quantum Materials Database", "space_group": "I422", "cell": {"a": 6.073, "c": 6.951}, "sites": [["Rb", "2a", 0, 0, 0], ["K", "2b", 0, 0, 0.5], ["N", "4d", 0, 0.5, 0.25], ["N", "8j", 0.3616, 0.8616, 0.25]]}}, "values": {"formation_energy_eV_per_atom": -0.182, "energy_above_hull_meV_per_atom": 5, "cohesive_energy_eV_per_atom": 3.97, "band_gap_eV": 4.69, "gap_is_direct": true, "least_direct_gap_eV": 4.69, "density_g_per_cm3": 2.47, "volume_Å3_per_atom": 17.56, "magnetic_order": "none", "dimensions_of_bonding": 3, "is_polar": false, "nearest_neighbours_Å": {"N–N": 1.18, "K–N": 3.03, "Rb–N": 3.03}, "neighbours": {"Rb": "8 N at 3.03 Å [RbN₈ square antiprism; 8 more N at 3.60 Å]", "K": "8 N at 3.03 Å [KN₈ square antiprism; 8 more N at 3.60 Å]", "N1": "2 N at 1.18 Å (180° apart)", "N2": "1 N at 1.18 Å, 2 Rb at 3.03 Å and 2 K at 3.03 Å"}, "shortest_distances_of_other_pairs_Å": {"Rb–K": 3.63}, "lowest_mixture_of_other_formulas": [{"formula": "KN3", "space_group": "I4/mcm", "share_of_atoms": 0.5, "formation_energy_eV_per_atom": -0.191, "structure_is_from": "the Materials Project"}, {"formula": "RbN3", "space_group": "I4/mcm", "share_of_atoms": 0.5, "formation_energy_eV_per_atom": -0.183, "structure_is_from": "the Materials Project"}], "energy_above_that_mixture_meV_per_atom": 5}, "notes_on_the_results": {"notes": ["No moments survive from a start with parallel spins.", "The band gap is direct, at the zone-boundary point k = (0, 0, 1). Here k is in the reciprocal axes of the conventional cell."]}, "run_times": {"relaxation_and_ground_state": ["The learned potential PET-MAD, first guess at the structure, which DFT may not use (8 atoms): 12 s on 4 vCPUs (AMD EPYC).", "r²SCAN single point, 2 runs (8 atoms): 9 s (4×4×4 k-mesh, spin-polarised) and 10 s (7×7×7 k-mesh) on 4 vCPUs (Intel Xeon).", "r²SCAN relaxation (8 atoms, 4×4×4 k-mesh, 5 steps): 10 s on 4 vCPUs (Intel Xeon).", "r²SCAN single point with band energies, 2 runs (8 atoms, 4×4×4 k-mesh): 6 s (bands at 3 k-points) and 12 s (bands at 57 k-points) on 4 vCPUs (Intel Xeon).", "Together these used 3.9 vCPU-minutes."]}}